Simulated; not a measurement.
{"formula": "Sc3Au4Zn2", "space_group": "C2/m", "property": "Mössbauer parameters", "of": {"nucleus": "197Au"}, "method": {"name": "r²SCAN", "program": "dft", "known_error": "Those of linear gold(I) were 11 to 38% too small, and those of square-planar gold(III) up to 1.9 mm/s off, most of all where the measured one is near zero."}, "notes": ["Spin–orbit coupling is left out, which can move the gradients at and beside Au. In our tests it moved some heavy elements' by next to nothing, and Bi's in Bi₂Se₃ by over half.", "Where the asymmetry is near 1, the signs and Vzz's axis say little.", "The line was fitted to shifts from −1.47 to +2.45 mm/s, so one outside that range may be further off."], "values": {"sites": {"Au1": {"isomer_shift_mm_per_s": null, "quadrupole_splitting_mm_per_s": -1.01, "Vzz_1e21_V_per_m2": -9.15, "asymmetry": 0.53, "Vzz_axis": "at 28° to its shortest bond (to Zn)"}, "Au2": {"isomer_shift_mm_per_s": null, "quadrupole_splitting_mm_per_s": 0.45, "Vzz_1e21_V_per_m2": 3.77, "asymmetry": 0.87, "Vzz_axis": "at 74° to its shortest bond (to Zn)"}}}, "structure": {"cell": {"a": 8.376, "b": 4.693, "c": 8.474, "beta": 99.64}, "sites": [["Sc", "2a", 0, 0, 0], ["Sc", "4i", 0.3715, 0, 0.2583], ["Au", "4i", 0.0503, 0, 0.3388], ["Au", "4i", 0.3123, 0, 0.9177], ["Zn", "4i", 0.2716, 0, 0.5971]], "relaxed_in": "r²SCAN", "starting_structure": "a calculated one from the Alexandria database"}, "ground_state": {"method": "r²SCAN", "program": "dft", "energy_above_hull_meV_per_atom": 49, "magnetic_order": "none"}, "notes_on_the_results": {"notes": ["The parameters are for atoms at rest. Velocities are for the γ ray of 77.3 keV. The splitting has the sign of eQVzz, for the ground level's tabulated quadrupole moment Q of +547 mb (Stone, IAEA, INDC(NDS)-0833, 2021). A site's number counts its element's sites in the structure's order.", "At Au1 the isomer shift comes out as +5.36 mm/s.", "At Au2 the isomer shift comes out as +5.02 mm/s.", "By Löwdin's projections in the DFT code, Au1's d orbitals hold 9.64 electrons, and dxy + dx²−y² − (dxz + dyz)/2 − dz² is +0.01, with z along the axis of Vzz; Au2's d orbitals hold 9.63 electrons, and dxy + dx²−y² − (dxz + dyz)/2 − dz² is 0.00, with z along the axis of Vzz. These counts move charge from anions to cations, so they compare only between sites with like neighbours, and to about 0.03 electron. A positive imbalance makes Vzz more positive, but uneven p orbitals, which aren't counted, often outweigh it.", "The isomer shift is against a source in Pt, from the density at the nucleus by a straight line that is fitted to the measured shifts of 12 sites. It misses those by nearly a fifth of their range, so the shift isn't given as a value.", "The remaining notes are on the crystal's structure and ground state.", "Another structure of this formula, one built by analogy with a form of Y₃Au₄Zn₂, in space group Amm2, lies 18 meV per atom below the crystal."]}, "run_times": {"this_property": ["r²SCAN single point with electric field gradients (9 atoms, 2,400 k-points): 49 s on 16 vCPUs (Intel Xeon).", "r²SCAN single point with electric field gradients on a coarser k-mesh as a check (9 atoms, 1,176 k-points): 78 s on 4 vCPUs (Intel Xeon).", "r²SCAN single point (9 atoms, 576 k-points): 22 s on 16 vCPUs (Intel Xeon).", "Together these used 24 vCPU-minutes."]}}